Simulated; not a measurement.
{"formula": "Cs6CdCl8", "space_group": "Fm-3m", "property": "refractive index and optical absorption", "method": {"name": "r²SCAN+rVV10 by independent particles, moved to HSE06's gap, without excitons, local fields, phonons or spin–orbit coupling", "program": "dft", "known_error": "In our tests on 54 crystals with direct gaps over 1.2 eV, it missed the refractive index measured below the gap by 3% on average, while Abbe numbers were about a quarter too high, and absorption near the edge was often only half the measured."}, "notes": ["The onsets rest on HSE06's gap, which is too narrow in such halides, and leave out excitons, which lower a real edge and so take back part of that error. In our tests on five, that gap lay from 1.5 eV under the measured edge of absorption to 0.3 above it.", "The remaining notes are on the crystal's structure and ground state.", "The gap of a halide in r²SCAN+rVV10 is typically 25 to 35% too narrow, by our tests."], "values": {"refractive_index_at_long_wavelengths": 1.57, "electronic_permittivity": 2.47, "refractive_index_at_589_nm": 1.59, "abbe_number": 44, "onset_of_direct_absorption_at_1_per_μm_eV": 5.39, "onset_above_band_gap_eV": 0.18, "onset_of_direct_absorption_at_10_per_μm_eV": 6.21, "direct_absorption_at_589_nm_per_μm": 0, "efficiency_of_an_ideal_solar_cell_0.5_μm_thick_by_direct_absorption_percent": 0.0}, "structure": {"cell": {"a": 13.566}, "sites": [["Cs", "24d", 0, 0.25, 0.25], ["Cd", "4a", 0, 0, 0], ["Cl", "8c", 0.25, 0.25, 0.25], ["Cl", "24e", 0.1978, 0, 0]], "relaxed_in": "r²SCAN+rVV10", "starting_structure": "a calculated one, made by putting other elements into a structure from the Materials Project or the Crystallography Open Database and relaxing it with the learned potential PET-OMat"}, "ground_state": {"method": "r²SCAN+rVV10", "program": "dft", "energy_above_hull_meV_per_atom": 64, "magnetic_order": "none"}, "notes_on_the_results": {"notes": ["Every transition is moved up by 0.78 eV, which makes the least direct gap 5.27 eV, as in HSE06. The band gap in HSE06 is 5.21 eV, and without phonons nothing is absorbed between the two.", "The transition across r²SCAN+rVV10's least direct gap, at Γ, is forbidden or nearly so: its Kane energy 2|p|²/m is under 0.01 eV. The first transition at that point whose mean Kane energy is 1 eV or more lies 0.09 eV higher.", "Up to 12 eV, the mean ε₂, smoothed by 0.1 eV, has 6 peaks, of which the lowest in energy and the most prominent are 0.61 at 6.3 eV, 2.9 at 8.9 eV, 2.4 at 10.4 eV and 2.9 at 11.2 eV."]}, "run_times": {"this_property": ["HSE06 single point with band energies (15 atoms, 2×2×2 k-mesh, bands at 1 k-point): 10 s on 16 vCPUs (Intel Xeon 6975P-C).", "r²SCAN+rVV10 single point with independent-particle optics (15 atoms, 3×3×3 k-mesh, 169 bands, k·p interpolation between the k-points): 65 s on 4 vCPUs (Intel Xeon).", "r²SCAN+rVV10 single point with independent-particle optics (15 atoms, 3×3×3 k-mesh, 1 k-point for the optics, 47 empty bands): 53 s on 4 vCPUs (Intel Xeon).", "Together these used 11 vCPU-minutes."]}}